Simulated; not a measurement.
{"formula": "Ag2CdO4", "space_group": "I4_1/a", "property": "point defect", "of": {"defect": "Cl on O's site"}, "method": {"name": "r²SCAN supercell at one k-point, searched from several starting structures in PBEsol, relaxed in VASP, given its energies by single points in our DFT code, corrected for its size, and set against HSE06's band edges", "program": "VASP 6.6.1 for the supercells' structures, with our DFT code for their energies, our DFT code for the band edges and the permittivity, and pydefect 0.10.1 for the correction", "known_error": "Twenty donors' levels were 0.15 eV from measured ones on average, but the seven deeper than 0.1 eV were 0.4 off and the worst 1.4; formation energies were 0.5 eV off for Schottky and Frenkel pairs, nearly all in halides, and a like calculation of neutral oxygen vacancies was 0.8 eV off. All those tests but the oxygen vacancies' had VASP's energies for the supercells, and not our DFT code's. The cells weren't relaxed again in our DFT code, which would usually change the energies only slightly."}, "notes": ["Charges from +1 to −1 were calculated, in a supercell of 70 atoms whose images lie 10.0 Å apart. There, at one mean-value k-point, away from Γ, VASP relaxed eleven defect structures with PBEsol, and then, with r²SCAN, the best at each charge that the defect held. A relaxation stops, often at its first step in the second functional, once it is predicted to gain under 4 meV more in the first or 8 meV in the second, and that gain is counted. One that runs out of steps may have up to 50 meV left. The size correction (after Kumagai and Oba) uses a static permittivity of 11.9 to 16.8 by axis.", "Only the nearest neighbours are listed, so longer bonds may be left out.", "The remaining notes are on the crystal's structure and ground state.", "The gap of an oxide of Zn, Cd, In or tetravalent Sn in r²SCAN is often half the real one."], "caution": "Some of these results are doubtful; see the notes after them.", "values": {"host_band_gap_eV": 2.15, "stable_charges": [1, 0], "further_charges_may_be_stable": true, "transition_levels": [{"charges": "+1/0", "above_valence_band_eV": null, "below_conduction_band_eV": null}], "formation_energy_with_fermi_level_at_valence_band_top_eV": {"+1": 0.37, "0": null}, "formation_energy_with_fermi_level_in_mid_gap_eV": 1.45, "growth_for_these_energies": {"chemical_potentials_from_elements_at_0_K_eV": {"Cl": -1.2, "O": -0.14}, "in_equilibrium_with": ["Cl₂ gas at 1000 K and 1 bar", "solid AgO from the Materials Project", "solid CdO from the Materials Project"]}, "unpaired_electrons": {"+1": 0, "0": 1}}, "structure": {"origin_choice": 2, "cell": {"a": 5.874, "c": 10.033}, "sites": [["Ag", "8c", 0, 0, 0], ["Cd", "4b", 0, 0.25, 0.625], ["O", "16f", 0.1541, 0.0503, 0.8245]], "relaxed_in": "r²SCAN", "starting_structure": "a guess, made by putting other elements into another crystal's structure, and relaxing or resizing it with learned potentials"}, "ground_state": {"method": "r²SCAN", "program": "our DFT code", "energy_above_hull_meV_per_atom": 0, "magnetic_order": "none"}, "notes_on_the_results": {"notes": ["Aligned by the mean electrostatic potential, HSE06's valence-band top lies 0.87 eV below r²SCAN's, and its conduction-band bottom 0.21 eV above r²SCAN's, whose gap is 1.08 eV with the supercell's settings. Unless it is said below, a deep level stays put while those edges move, so its depth changes by that edge's shift.", "The formation energies and levels are from single points in our DFT code with r²SCAN, at the same k-point, on the structures that VASP relaxed: the perfect cell's and the defect's at charges of +1, 0 and −1, and also as the trapped electron distorts it. The elements' energies are our DFT code's too, as the chemical potentials are. The structures, the spins, the orbitals that decide which states count and the relaxation that follows a capture are VASP's. So are r²SCAN's own gap and band edges above.", "It isn't known whether the defect can turn negative.", "At a charge of +1, it has 2 Ag at 2.27 Å, 2 Cd at 2.63 Å and 1 O at 2.74 Å, where O had 2 Ag at 2.00 Å, 2 Cd at 2.40 to 2.49 Å and 1 O at 2.66 Å. At a charge of 0 the defect has the localised electron. 32% of its orbital is on one Ag, with 40% in all on three O and 7% on one Cl nearby. The Ag's 3 bonds to O, of 1.97 to 2.01 Å, lengthen by 0.08 Å, and its bond to Cl, of 2.28 Å, lengthens by 0.09 Å.", "By these energies the crystal can't form from O₂ at 1000 K and 1 bar (−1.10 eV for O), so the growth that needs the least of that gas is taken, whether or not it is the best.", "The following capture's numbers are only for information, and aren't settled, since the energy of one of its two charges isn't. At a charge of 0 the defect can capture a hole from the valence-band top, which frees 1.70 eV. The atoms then move, by 1.4 amu^½ Å in mass-weighted distance, and give 0.31 eV to phonons, so the emission peaks at 1.39 eV. Of that relaxation, 0.07 eV is the correction for the cell's size, mostly for the ions' polarisation beyond it. The motion and its forces are only those within the cell. By the forces that set off that motion, the phonons' mean energy is 47 meV, and so the Huang–Rhys factor is 6.6. That makes the band 0.28 eV wide at half its height in the cold, and 0.33 eV at 300 K. The two states' parabolas cross 1.6 eV up, which is the classical barrier to capture without light. Any error in HSE06's gap passes into these energies.", "At a charge of −1 the extra electrons spread widely from each of the search's usual starting structures that settled in PBEsol, whose conduction band lies too low. So four distorted starting structures were relaxed again at a k-point where that band lies 0.27 eV higher. None gave a settled structure with those electrons localised in the gap. A DX centre isn't ruled out.", "These further numbers aren't settled. A state at a charge of −1 isn't counted, since this method can't put a further, loosely held electron on the same footing as the trapped first one. If it is counted, then by r²SCAN's own states, at +1, 0 and −1, without the trapped one, (0/−1) lies 0.05 eV below the conduction-band bottom. A carrier in a wide orbital is counted from its band edge there, and moves with it from r²SCAN to HSE06. The energy of so spread an electron depends on the cell. At its one k-point, the perfect crystal's lowest empty level lies 0.15 eV above the conduction-band bottom.", "At a charge of 0 the electron is loosely trapped. In our tests such ones came out up to 1.1 eV deeper than in HSE06, so that charge's energy and levels aren't settled.", "These numbers aren't settled, and are only for information. With the Fermi level at the valence-band top, the formation energy came out at 2.07 eV at a charge of 0. A localised carrier's energy is from an orbital of the distorted cell without it, and moves with its band edge from r²SCAN to HSE06. Counted from the valence-band top, the runs put the level (+1/0) at 1.70 eV.", "The supercell's shape and volume were held, and the strain around this Cl reaches its images, so the formation energies may be too high or too low."]}, "run_times": {"this_property": ["Our DFT code, r²SCAN single point, 6 runs: from 5 s (14 atoms, 4×4×4 k-mesh) to 57 s (70 atoms, 1 k-point, spin-polarised) on 4 vCPUs, summing to 3.4 min.", "Our DFT code, HSE06 single point with band energies (14 atoms, 5×5×5 k-mesh, bands at 2 k-points): 81 s on 16 vCPUs (AMD EPYC).", "Our DFT code, r²SCAN single point with band energies, 2 runs (14 atoms, 5×5×5 k-mesh): 9 s (bands at 4 k-points) and 13 s (bands at 15 k-points) on 4 vCPUs.", "Our DFT code, r²SCAN DFPT Γ-point phonons, permittivity and Born charges with their ground state (14 atoms, 128 k-points, further k-points of its own for the field's response): 59 s on 16 vCPUs (AMD EPYC).", "pydefect, finite-size charge corrections, 15 runs: 2 to 4 s each on 4 vCPUs, summing to 41 s.", "Its runs, timed or not, include those on the perfect crystal, and any on an element, but not those behind its hull of competing phases."]}}